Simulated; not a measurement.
{"formula": "RbCdBr3", "space_group": "Pnma", "property": "Seebeck coefficient against doping and temperature", "of": {"carriers": "electrons"}, "method": {"name": "Boltzmann equation at a constant relaxation time, on HSE06's bands with spin–orbit coupling, as our own script fitted them to its levels and r²SCAN's", "program": "The DFT code and BoltzTraP2 26.3.1", "known_error": "In our only tests with gaps over 1 eV in r²SCAN, on three oxides and TiCoSb, whose gaps reach 2.2 eV, it fell short of all 14 measured coefficients, typically by a third. Our checks add no k-points between the lines that a note describes, so a value can occasionally be off by several times what they show, above all where many bands cross near an edge, as in a supercell."}, "notes": ["Each mass is that of one parabolic band with as many electrons and the same conductivity or Seebeck coefficient.", "The values without an axis are for grains of all orientations side by side.", "While one sign of carrier conducts, the coefficient depends on how the relaxation time changes with energy, and not on its length. The second set of values has scattering in proportion to the density of states, which in doped crystals missed measurements by more, nearly always falling short, and sometimes had the wrong sign.", "The highest power factor is sought among the dopings of 10¹⁷ to 10²¹ per cm³ that give the coefficient the carriers' own sign, and leave the Fermi level within 0.5 eV of the gap.", "Doping only moves the Fermi level in the static crystal's bands, which is crude at 10²¹ per cm³. Phonon drag and polarons are left out, and whether the crystal can be so doped or so heated isn't calculated.", "The remaining notes are on the crystal's structure and ground state.", "The gap of a halide in r²SCAN+rVV10 is typically 25 to 35% too narrow, by our tests."], "caution": "Some of these results are doubtful; see the notes after them.", "structure": {"cell": {"a": 9.397, "b": 4.197, "c": 15.585}, "sites": [["Rb", "4c", 0.0719, 0.25, 0.1733], ["Cd", "4c", 0.3358, 0.25, 0.9433], ["Br", "4c", 0.2133, 0.25, 0.7893], ["Br", "4c", 0.3324, 0.25, 0.5047], ["Br", "4c", 0.4722, 0.25, 0.1031]], "relaxed_in": "r²SCAN+rVV10", "starting_structure": "a calculated one from the Materials Project"}, "values": {"net_doping_per_cm3": [1e+18, 1e+19, 1e+20, 1e+21], "seebeck_coefficient_microvolt_per_K": {"300 K": [-352, -167, -48, null], "600 K": [-442, -249, -92, null], "900 K": [-497, -302, -129, null]}, "seebeck_coefficient_with_scattering_by_density_of_states_microvolt_per_K": {"300 K": [-306, -126, -24, null], "600 K": [-391, -200, -51, null], "900 K": [-441, -246, -77, null]}, "seebeck_coefficient_by_axis_microvolt_per_K": {"a": {"300 K": [-351, -166, -46, null], "600 K": [-440, -247, -87, null], "900 K": [-492, -296, -121, null]}, "b": {"300 K": [-352, -168, -49, null], "600 K": [-445, -252, -95, null], "900 K": [-502, -306, -135, null]}, "c": {"300 K": [-351, -166, -47, null], "600 K": [-442, -249, -92, null], "900 K": [-496, -301, -127, null]}}, "conductivity_over_relaxation_time_1e18_per_ohm_m_s": {"300 K": [0.083, 0.82, 7.2, null], "600 K": [0.078, 0.78, 7.0, null], "900 K": [0.074, 0.73, 6.6, null]}, "conductivity_over_relaxation_time_by_axis_1e18_per_ohm_m_s": {"a": {"300 K": [0.073, 0.72, 6.2, null], "600 K": [0.069, 0.68, 5.9, null], "900 K": [0.063, 0.62, 5.5, null]}, "b": {"300 K": [0.097, 0.96, 8.7, null], "600 K": [0.093, 0.92, 8.5, null], "900 K": [0.088, 0.88, 8.2, null]}, "c": {"300 K": [0.079, 0.77, 6.7, null], "600 K": [0.074, 0.73, 6.6, null], "900 K": [0.069, 0.69, 6.2, null]}}, "fermi_level_above_the_conduction_band_bottom_eV": {"300 K": [-0.04, 0.04, 0.22, null], "600 K": [-0.14, -0.01, 0.21, null], "900 K": [-0.26, -0.07, 0.18, null]}, "conductivity_mass_in_electron_masses": {"300 K": [0.34, 0.35, 0.39, null], "600 K": [0.36, 0.36, 0.4, null], "900 K": [0.38, 0.39, 0.42, null]}, "seebeck_mass_in_electron_masses": {"300 K": [0.33, 0.33, 0.35, null], "600 K": [0.34, 0.34, 0.35, null], "900 K": [0.34, 0.34, 0.35, null]}, "highest_power_factor_over_relaxation_time_1e10_W_per_m_K2_s": {"300 K": 2.3, "600 K": 6.4, "900 K": 11}, "doping_at_that_power_factor_per_cm3": {"300 K": 2e+19, "600 K": 5e+19, "900 K": 8e+19}, "seebeck_coefficient_at_that_power_factor_microvolt_per_K": {"300 K": -135, "600 K": -136, "900 K": -143}, "gap_of_these_bands_eV": 4.01}, "ground_state": {"method": "r²SCAN+rVV10", "program": "dft", "energy_above_hull_meV_per_atom": 0, "magnetic_order": "none"}, "notes_on_the_results": {"notes": ["The bands are r²SCAN's, corrected by a fit to HSE06's own levels at 35 k-points. Near the edges the fit misses a point that is left out of it by about 4 meV, on average.", "The bands have a gap of 4.01 eV, against a gap of 3.45 eV in r²SCAN with spin–orbit coupling.", "The sums count the calculated bands' states within 1.2 eV of the band edges, with BoltzTraP2's limit on the Fermi function's argument (fd._FD_XMAX) set to 60. For the second set, our script finds the mean squared velocity at each energy in bins of 0.005 meV, on up to eight randomly shifted k-meshes.", "BoltzTraP2 interpolated the bands from 432 k-points that symmetry leaves distinct, and misses further points near the edges by about 2 meV. The crystal's lattice planes lie up to 15.6 Å apart, so each k-point near a band edge was put on a line of 16 across the zone, at right angles to those planes. As a check, the sums were repeated with lines of half as many, and with a Fourier series that is smoother from one line to the next, each time with other random shifts. That changes the given tables of Seebeck coefficients and conductivities by 3% or less, with a coefficient's size taken as at least 86 μV/K and at most 500.", "A null Seebeck coefficient at one doping is where the Fermi level would lie over 0.5 eV beyond the gap, which wasn't calculated.", "The remaining notes are on the crystal's structure and ground state.", "Learned potentials relaxed some other structures of this formula and put them higher, and DFT didn't calculate them, so one may still be lower."]}, "run_times": {"this_property": ["r²SCAN single point, 2 runs (20 atoms): 15 s (16 k-points) and 31 s (72 k-points) on 4 vCPUs (AMD EPYC).", "r²SCAN single point with band energies (20 atoms, 16 k-points, bands at 46 k-points): 13 s on 16 vCPUs (AMD EPYC).", "r²SCAN single point with band energies (20 atoms, 16 k-points, bands at 11 k-points): 23 s on 4 vCPUs (AMD EPYC).", "r²SCAN+SOC single point with band energies, 5 runs (20 atoms, 16 k-points): from 28 s (bands at 5 k-points) to 2.2 min (bands at 80 k-points) on 16 vCPUs (Intel Xeon), summing to 5.0 min.", "Gaussian-process model of a hybrid's correction to the bands, 3 runs: 1 to 2 s each on 4 vCPUs (Intel Xeon), summing to 5 s.", "HSE06+SOC single point with band energies, 4 runs (20 atoms, 8 k-points, light settings): from 2.1 min to 2.8 min (both of those: bands at 6 k-points) on 32 vCPUs (Intel Xeon), summing to 9.8 min.", "r²SCAN+SOC single point with band energies, 5 runs (20 atoms, 16 k-points): from 86 s (bands at 65 k-points) to 4.6 min (bands at 64 k-points) on 16 vCPUs (Intel Xeon), summing to 15 min.", "BoltzTraP2, band interpolation and Boltzmann transport, 3 runs (20 atoms, 25 bands): from 26 s (235 irreducible k-points) to 46 s (432 irreducible k-points) on 4 vCPUs (Intel Xeon), summing to 1.8 min.", "Together these used 11 vCPU-hours."]}}